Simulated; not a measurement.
{"formula": "Cs2CdThO4", "space_group": "P2/m", "property": "refractive index and optical absorption", "method": {"name": "r²SCAN by independent particles, moved to HSE06's gap, without excitons, local fields, phonons or spin–orbit coupling", "program": "dft", "known_error": "In our tests on 54 crystals with direct gaps over 1.2 eV, it missed the refractive index measured below the gap by 3% on average, while Abbe numbers were about a quarter too high, and absorption near the edge was often only half the measured."}, "notes": ["The onsets share the error of HSE06's gap. In our tests on 31 oxides and halides of Zn, Cd, Ga, In, Ge, Sn or Sb, HSE06's gap was nearly always narrower than the measured one, by 0.55 eV on average.", "The remaining notes are on the crystal's structure and ground state.", "The gap in r²SCAN is typically 20 to 30% too narrow, by our tests.", "With spin–orbit coupling a gap in r²SCAN is usually too narrow, so it needn't be nearer the real one than the gap without."], "values": {"refractive_index_at_long_wavelengths": 1.96, "electronic_permittivity": 3.83, "refractive_index_at_589_nm": 2.0, "refractive_index_at_589_nm_by_polarisation": {"nearly perpendicular to the ab plane": 1.95, "at 6° from a": 2.01, "along b": 2.03}, "birefringence_at_long_wavelengths": 0.072, "birefringence_at_589_nm": 0.078, "abbe_number": 31, "onset_of_direct_absorption_at_1_per_μm_eV": 4.09, "onset_above_band_gap_eV": 0.48, "onset_of_direct_absorption_at_10_per_μm_eV": 4.9, "direct_absorption_at_589_nm_per_μm": 0, "efficiency_of_an_ideal_solar_cell_0.5_μm_thick_by_direct_absorption_percent": 0.0}, "structure": {"cell": {"a": 6.214, "b": 3.66, "c": 7.248, "beta": 108.41}, "sites": [["Cs", "1a", 0, 0, 0], ["Cs", "1e", 0.5, 0.5, 0], ["Cd", "1f", 0, 0.5, 0.5], ["Th", "1g", 0.5, 0, 0.5], ["O", "2m", 0.2327, 0, 0.6639], ["O", "2n", 0.2994, 0.5, 0.3207]], "relaxed_in": "r²SCAN", "starting_structure": "a calculated one from the Alexandria database"}, "ground_state": {"method": "r²SCAN", "program": "dft", "energy_above_hull_meV_per_atom": 70, "magnetic_order": "none"}, "notes_on_the_results": {"notes": ["Every transition is moved up by 0.82 eV, which makes the least direct gap 3.97 eV, as in HSE06. The band gap in HSE06 is 3.61 eV, and without phonons nothing is absorbed between the two.", "The transition across r²SCAN's least direct gap, at Γ, is forbidden or nearly so: its Kane energy 2|p|²/m is under 0.01 eV. The first transition at that point whose mean Kane energy is 1 eV or more lies 0.18 eV higher.", "Some polarisation reaches 1 per μm at 4.00 eV, and at 4.24 eV all of them do, a spread of 0.24 eV. The first polarisation lies at 32° from a and the last along b, 90° apart.", "Up to 11 eV, the mean ε₂, smoothed by 0.1 eV, has a peak of 4.7 at 7.8 eV.", "Spin–orbit coupling, which is left out, narrows the band gap by 0.09 eV, but hardly changes the least direct one."]}, "run_times": {"this_property": ["HSE06 single point with band energies (8 atoms, 72 k-points, bands at 6 k-points): 21 s on 16 vCPUs (Intel Xeon).", "r²SCAN single point with independent-particle optics (8 atoms, 120 k-points, 60-point k-mesh for the optics, 80 bands, k·p interpolation between the k-points): 49 s on 4 vCPUs (Intel Xeon).", "r²SCAN single point with independent-particle optics (8 atoms, 120 k-points, 1 k-point for the optics, 27 empty bands): 18 s on 4 vCPUs (Intel Xeon).", "Together these used 10 vCPU-minutes."]}}